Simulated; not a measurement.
{"formula": "KCeS2", "space_group": "R-3m", "property": "effective masses", "method": {"name": "r²SCAN+rVV10 without spin–orbit coupling or phonons, as the bare bands' conductivity masses, averaged over each edge's carriers at 300 K", "program": "The DFT code and BoltzTraP2 26.3.1"}, "notes": ["A carrier's mass is the harmonic mean over directions.", "The distance to the next band is the least at one k-point, among the states within 0.1 eV of the edge.", "A density-of-states mass is that of one band with both spins which would hold as many carriers.", "The moments are held in their order, which a real crystal may have lost at 300 K. Another order, even of nearly the same energy, can halve or double a heavy mass.", "Values are capped at 50 mₑ. A heavier mass is only rough, and the interpolation's noise can make it far too light.", "Coordinates of k are in the reciprocal axes of the conventional cell.", "The remaining notes are on the crystal's structure and ground state.", "r²SCAN leaves the 4f electron of trivalent Ce at the Fermi level, which can make an insulator a metal. A partly filled 4f shell has several states in r²SCAN, and a calculation can end in one that is up to 0.1 eV per atom above the lowest.", "r²SCAN+rVV10 can choose the wrong magnetic order, or give one to a crystal that really has none."], "caution": "Some of these results are doubtful; see the notes after them.", "structure": {"cell": {"a": 4.219, "c": 21.747}, "sites": [["K", "3a", 0, 0, 0], ["Ce", "3b", 0, 0, 0.5], ["S", "6c", 0, 0, 0.2368]], "relaxed_in": "r²SCAN+rVV10", "starting_structure": "a calculated one from the Materials Project"}, "values": {"electron_mass_mₑ": 2.9, "electron_masses_by_direction_mₑ": {"in the ab plane": 3.5, "along c": 2.2}, "electron_density_of_states_mass_mₑ": 3.0, "effective_density_of_conduction_states_at_300_K_per_cm3": 1.3e+20, "conduction_bottom_at": "zone-boundary point k = (0, 0.5, 1)", "distance_to_the_next_conduction_band_of_its_spin_eV": 0.02, "distance_to_the_conduction_bottom_of_the_other_spin_eV": 0.17, "hole_mass_mₑ": 32, "hole_masses_by_direction_mₑ": {"in the ab plane": 22, "along c": "over 50"}, "hole_density_of_states_mass_mₑ": 21, "effective_density_of_valence_states_at_300_K_per_cm3": 2.4e+21, "valence_top_at": "near k = (0.33, 0.33, 0)", "distance_to_the_next_valence_band_of_its_spin_eV": 2.14, "distance_to_the_valence_top_of_the_other_spin_eV": 2.09}, "ground_state": {"method": "r²SCAN+rVV10", "program": "dft", "energy_above_hull_meV_per_atom": 0, "magnetic_order": "ferromagnetic", "kind_of_order_is_decided_in_this_method": false}, "notes_on_the_results": {"notes": ["Holes, whose edge lies at a point near k = (0.33, 0.33, 0): 21.6 mₑ in the ab plane and 900 along c, with a harmonic mean of 32.0. Their density-of-states mass, that of one band with both spins which would hold as many carriers as all their valleys do, is 21.2 mₑ. At the edge's own wavevector, the next band of its spin lies 2.55 eV lower. Among the states within 0.1 eV of the edge, that vertical distance falls to about 2.14 eV. The other spin's edge lies about 2.09 eV lower.", "The gap of these bands, 0.80 eV, is well under HSE06's, 2.95, so their edges may be other states than the real ones, or have other shapes.", "The conduction band may be cerium's 4f, which r²SCAN misplaces.", "The remaining notes are on the crystal's structure and ground state.", "The magnetic order is undecided, since the lowest states are too close to rank with confidence.", "The gap depends on the order: in r²SCAN+rVV10 and on the same k-points, another state, with opposed spins and no net moment, has a gap that is 0.07 eV wider.", "Beside the open 4f shell of trivalent Ce, the gap in r²SCAN+rVV10 usually opens at the 4f levels, and one of this size was typically a third of HSE06's in our tests."], "on_the_method": {"known_error": "We have no test on magnets or on bands as narrow as its holes', whose masses depend strongly on the functional, and whose real carriers often hop as small polarons."}}, "run_times": {"this_property": ["r²SCAN+rVV10 single point with band energies, 2 runs (4 atoms, 512 k-points, spin-polarised): 28 s (bands at 1 k-point) and 29 s (bands at 58 k-points) on 4 vCPUs (AMD EPYC).", "r²SCAN+rVV10 single point with band energies, 4 runs (4 atoms, 512 k-points, spin-polarised): from 15 s (bands at 169 k-points) to 20 s (bands at 320 k-points) on 16 vCPUs (AMD EPYC), summing to 68 s.", "BoltzTraP2, band interpolation and Boltzmann transport (4 atoms, 6 bands, 326 irreducible k-points): 7 s on 4 vCPUs (AMD EPYC).", "Together these used 22 vCPU-minutes."]}}